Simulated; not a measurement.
{"material": "amorphous Sc₂Si₂O₇ on GaN", "family": "amorphous insulators on GaN and silicon carbide", "design": {"channel": "GaN", "host": "Si", "guest": "Sc", "share": 0.5, "nitrogen": 0}, "what": "one periodic stack of amorphous Sc₂Si₂O₇ and GaN(0001), with two interfaces", "formula": "Ga120Sc22H18N120O86Si22", "method": "Quenched from the melt with the learned potential PET-MAD, and partly relaxed in r²SCAN with the channel's inner planes held. The barriers use this stack's line-up, HSE06 edges for the channel, and dielectric-dependent PBE0 edges for the vibrating glass. The channel is two mirrored halves, whose backs are capped with hydrogen and face each other across a gap.", "check_against_measurements": {"summary": "Barriers for holes were compared with 18 photoemission values from three groups, mostly of simple oxides on GaN. A change of insulator within one group's values was 0.63 eV off, against 1.03 eV for predicting no change, but among the metal oxides alone it was hardly better than predicting no change. Barriers for electrons failed the same check (1.6 eV off, no better than no change), and oxynitrides, the interface's own dipole and the other properties are unchecked.", "properties": {"barrier for holes": {"bar": "missed, with an error in a change of 0.63 eV, where 0.5 was allowed and predicting no change gives 1.03", "least_change_taken_as_resolved": "0.65 eV"}}, "failed": {"barrier for electrons": "an error in a change of 1.63 eV, against a bar of 0.50 and 1.60 for predicting no change"}}, "known_limit": "Against 12 measured cases on GaN and SiC, ten of this method's conduction edges were within about 0.8 eV, as often high as low. MgO's was about 3 eV too low, and that of an oxide of Al and Ti 1.5 eV too high. So a change in the barrier for electrons between insulators was no better than predicting none.", "caveats": ["By our own rule, a cell is partly crystallised if its cations' strongest Bragg peak is over half a perfect crystal's. Glassy ones have 0.15 to 0.4 of it, and some lie between.", "The hybrid's gaps of these glasses can miss those of real films by about 2 eV either way. Silica's is 9.9 eV against a measured 8.9 (Afanas'ev and Stesmans, 2000), and MgO's barriers on GaN are 2.3 eV for holes and 0.1 for electrons, against a measured 1.2 and 2.8 (Supardan and colleagues, 2019)."], "against_photoemission": "This very pair wasn't compared. In the check's SiO₂ on GaN, the barrier for holes is within 0.1 eV of the median of 2 series of measurements (whose values span 1.2 eV). This design may miss by another amount.", "quench_ps": 13.8, "partly_crystallised": false, "strongest_bragg_peak_of_the_cations": 0.222, "barriers_ev": {"electrons": 2.695, "holes": 1.611}, "r2scan_gap_at_one_k_point_ev": 2.189, "largest_force_left_ev_angstrom": 0.063, "structure_from_learned_potential": {"lattice_angstrom": [[9.567, 5.524, 0.0], [-9.567, 5.524, 0.0], [0.0, 0.0, 46.837]], "sites_fractional": [["Ga", 0.9987, 0.4969, 0.598], ["Ga", 0.1725, 0.8356, 0.5992], ["Ga", 0.9987, 0.9941, 0.6003], ["Ga", 0.1613, 0.3263, 0.6004], ["Ga", 0.3359, 0.6613, 0.6029], ["Ga", 0.3331, 0.163, 0.5976], ["Ga", 0.4965, 0.4918, 0.5971], ["Ga", 0.6656, 0.8303, 0.5974], ["Ga", 0.5029, 0.9988, 0.5966], ["Ga", 0.667, 0.3301, 0.5982], ["Ga", 0.8322, 0.661, 0.5993], ["Ga", 0.8338, 0.1651, 0.5986], ["N", 0.1705, 0.6664, 0.5873], ["N", 0.3346, 0.9992, 0.5843], ["N", 0.1658, 0.1613, 0.5862], ["N", 0.3292, 0.4929, 0.5863], ["N", 0.4969, 0.8282, 0.5855], ["N", 0.4988, 0.327, 0.5843], ["N", 0.6643, 0.6605, 0.5851], ["N", 0.835, 0.9981, 0.5851], ["N", 0.6687, 0.1661, 0.5844], ["N", 0.831, 0.4962, 0.5847], ["N", 0.0017, 0.8284, 0.586], ["N", 0.9999, 0.3305, 0.585], ["Ga", 0.168, 0.667, 0.5445], ["Ga", 0.3331, 0.9999, 0.5429], ["Ga", 0.1661, 0.166, 0.544], ["Ga", 0.332, 0.4992, 0.5442], ["Ga", 0.4989, 0.8317, 0.5437], ["Ga", 0.5, 0.3324, 0.5429], ["Ga", 0.6668, 0.6659, 0.5434], ["Ga", 0.834, 0.0001, 0.5436], ["Ga", 0.6675, 0.167, 0.5431], ["Ga", 0.833, 0.4998, 0.5434], ["Ga", 0.0003, 0.8329, 0.5441], ["Ga", 0.0001, 0.3327, 0.5436], ["N", 0.0, 0.5, 0.5299], ["N", 0.1667, 0.8333, 0.5299], ["N", 0.0, 0.0, 0.5299], ["N", 0.1667, 0.3333, 0.5299], ["N", 0.3333, 0.6667, 0.5299], ["N", 0.3333, 0.1667, 0.5299], ["N", 0.5, 0.5, 0.5299], ["N", 0.6667, 0.8333, 0.5299], ["N", 0.5, 0.0, 0.5299], ["N", 0.6667, 0.3333, 0.5299], ["N", 0.8333, 0.6667, 0.5299], ["N", 0.8333, 0.1667, 0.5299], ["Ga", 0.0, 0.5, 0.4881], ["Ga", 0.1667, 0.8333, 0.4881], ["Ga", 0.0, 0.0, 0.4881], ["Ga", 0.1667, 0.3333, 0.4881], ["Ga", 0.3333, 0.6667, 0.4881], ["Ga", 0.3333, 0.1667, 0.4881], ["Ga", 0.5, 0.5, 0.4881], ["Ga", 0.6667, 0.8333, 0.4881], ["Ga", 0.5, 0.0, 0.4881], ["Ga", 0.6667, 0.3333, 0.4881], ["Ga", 0.8333, 0.6667, 0.4881], ["Ga", 0.8333, 0.1667, 0.4881], ["N", 0.1667, 0.6667, 0.4745], ["N", 0.3333, 1.0, 0.4745], ["N", 0.1667, 0.1667, 0.4745], ["N", 0.3333, 0.5, 0.4745], ["N", 0.5, 0.8333, 0.4745], ["N", 0.5, 0.3333, 0.4745], ["N", 0.6667, 0.6667, 0.4745], ["N", 0.8333, 1.0, 0.4745], ["N", 0.6667, 0.1667, 0.4745], ["N", 0.8333, 0.5, 0.4745], ["N", 0.0, 0.8333, 0.4745], ["N", 1.0, 0.3333, 0.4745], ["Ga", 0.1667, 0.6667, 0.4327], ["Ga", 0.3333, 1.0, 0.4327], ["Ga", 0.1667, 0.1667, 0.4327], ["Ga", 0.3333, 0.5, 0.4327], ["Ga", 0.5, 0.8333, 0.4327], ["Ga", 0.5, 0.3333, 0.4327], ["Ga", 0.6667, 0.6667, 0.4327], ["Ga", 0.8333, 1.0, 0.4327], ["Ga", 0.6667, 0.1667, 0.4327], ["Ga", 0.8333, 0.5, 0.4327], ["Ga", 0.0, 0.8333, 0.4327], ["Ga", 1.0, 0.3333, 0.4327], ["N", 0.0, 0.5, 0.419], ["N", 0.1667, 0.8333, 0.419], ["N", 0.0, 0.0, 0.419], ["N", 0.1667, 0.3333, 0.419], ["N", 0.3333, 0.6667, 0.419], ["N", 0.3333, 0.1667, 0.419], ["N", 0.5, 0.5, 0.419], ["N", 0.6667, 0.8333, 0.419], ["N", 0.5, 0.0, 0.419], ["N", 0.6667, 0.3333, 0.419], ["N", 0.8333, 0.6667, 0.419], ["N", 0.8333, 0.1667, 0.419], ["Ga", 0.0, 0.5, 0.3772], ["Ga", 0.1667, 0.8333, 0.3772], ["Ga", 0.0, 0.0, 0.3772], ["Ga", 0.1667, 0.3333, 0.3772], ["Ga", 0.3333, 0.6667, 0.3772], ["Ga", 0.3333, 0.1667, 0.3772], ["Ga", 0.5, 0.5, 0.3772], ["Ga", 0.6667, 0.8333, 0.3772], ["Ga", 0.5, 0.0, 0.3772], ["Ga", 0.6667, 0.3333, 0.3772], ["Ga", 0.8333, 0.6667, 0.3772], ["Ga", 0.8333, 0.1667, 0.3772], ["N", 0.1667, 0.6667, 0.3636], ["N", 0.3333, 1.0, 0.3636], ["N", 0.1667, 0.1667, 0.3636], ["N", 0.3333, 0.5, 0.3636], ["N", 0.5, 0.8333, 0.3636], ["N", 0.5, 0.3333, 0.3636], ["N", 0.6667, 0.6667, 0.3636], ["N", 0.8333, 1.0, 0.3636], ["N", 0.6667, 0.1667, 0.3636], ["N", 0.8333, 0.5, 0.3636], ["N", 0.0, 0.8333, 0.3636], ["N", 1.0, 0.3333, 0.3636], ["H", 0.3333, 1.0, 0.3418], ["H", 0.1667, 0.1667, 0.3418], ["H", 0.3333, 0.5, 0.3418], ["H", 0.5, 0.8333, 0.3418], ["H", 0.6667, 0.6667, 0.3418], ["H", 0.6667, 0.1667, 0.3418], ["H", 0.8333, 0.5, 0.3418], ["H", 0.0, 0.8333, 0.3418], ["H", 1.0, 0.3333, 0.3418], ["Ga", 0.0042, 0.4995, 0.9983], ["Ga", 0.1739, 0.834, 0.0002], ["Ga", 0.0018, 0.996, 0.996], ["Ga", 0.1653, 0.3352, 0.9976], ["Ga", 0.3335, 0.6716, 0.9996], ["Ga", 0.3381, 0.168, 0.0021], ["Ga", 0.4991, 0.4997, 0.0022], ["Ga", 0.666, 0.8308, 0.0014], ["Ga", 0.5024, 0.0022, 0.0014], ["Ga", 0.6662, 0.3314, 0.0024], ["Ga", 0.8319, 0.6642, 0.9988], ["Ga", 0.8314, 0.1661, 0.0003], ["N", 0.1641, 0.6647, 0.0142], ["N", 0.3363, 0.0016, 0.0153], ["N", 0.1641, 0.1651, 0.0112], ["N", 0.332, 0.5016, 0.0128], ["N", 0.5026, 0.8341, 0.0145], ["N", 0.501, 0.3359, 0.0154], ["N", 0.6675, 0.6658, 0.0147], ["N", 0.8382, 0.9984, 0.0117], ["N", 0.6667, 0.1657, 0.0154], ["N", 0.8374, 0.5014, 0.0127], ["N", 0.0019, 0.8328, 0.0113], ["N", 0.9993, 0.3318, 0.0134], ["Ga", 0.1659, 0.666, 0.0554], ["Ga", 0.3339, 0.9999, 0.0562], ["Ga", 0.1653, 0.1664, 0.0543], ["Ga", 0.3325, 0.5003, 0.055], ["Ga", 0.5, 0.8331, 0.0557], ["Ga", 0.5003, 0.3337, 0.0564], ["Ga", 0.6672, 0.6666, 0.0559], ["Ga", 0.8348, 0.0001, 0.0547], ["Ga", 0.6665, 0.1661, 0.0562], ["Ga", 0.8351, 0.5009, 0.0549], ["Ga", 0.0004, 0.8337, 0.0543], ["Ga", 0.0002, 0.3337, 0.0549], ["N", 0.0, 0.5, 0.0691], ["N", 0.1667, 0.8333, 0.0691], ["N", 0.0, 0.0, 0.0691], ["N", 0.1667, 0.3333, 0.0691], ["N", 0.3333, 0.6667, 0.0691], ["N", 0.3333, 0.1667, 0.0691], ["N", 0.5, 0.5, 0.0691], ["N", 0.6667, 0.8333, 0.0691], ["N", 0.5, 0.0, 0.0691], ["N", 0.6667, 0.3333, 0.0691], ["N", 0.8333, 0.6667, 0.0691], ["N", 0.8333, 0.1667, 0.0691], ["Ga", 0.0, 0.5, 0.1109], ["Ga", 0.1667, 0.8333, 0.1109], ["Ga", 0.0, 0.0, 0.1109], ["Ga", 0.1667, 0.3333, 0.1109], ["Ga", 0.3333, 0.6667, 0.1109], ["Ga", 0.3333, 0.1667, 0.1109], ["Ga", 0.5, 0.5, 0.1109], ["Ga", 0.6667, 0.8333, 0.1109], ["Ga", 0.5, 0.0, 0.1109], ["Ga", 0.6667, 0.3333, 0.1109], ["Ga", 0.8333, 0.6667, 0.1109], ["Ga", 0.8333, 0.1667, 0.1109], ["N", 0.1667, 0.6667, 0.1246], ["N", 0.3333, 1.0, 0.1246], ["N", 0.1667, 0.1667, 0.1246], ["N", 0.3333, 0.5, 0.1246], ["N", 0.5, 0.8333, 0.1246], ["N", 0.5, 0.3333, 0.1246], ["N", 0.6667, 0.6667, 0.1246], ["N", 0.8333, 1.0, 0.1246], ["N", 0.6667, 0.1667, 0.1246], ["N", 0.8333, 0.5, 0.1246], ["N", 0.0, 0.8333, 0.1246], ["N", 1.0, 0.3333, 0.1246], ["Ga", 0.1667, 0.6667, 0.1664], ["Ga", 0.3333, 1.0, 0.1664], ["Ga", 0.1667, 0.1667, 0.1664], ["Ga", 0.3333, 0.5, 0.1664], ["Ga", 0.5, 0.8333, 0.1664], ["Ga", 0.5, 0.3333, 0.1664], ["Ga", 0.6667, 0.6667, 0.1664], ["Ga", 0.8333, 1.0, 0.1664], ["Ga", 0.6667, 0.1667, 0.1664], ["Ga", 0.8333, 0.5, 0.1664], ["Ga", 0.0, 0.8333, 0.1664], ["Ga", 1.0, 0.3333, 0.1664], ["N", 0.0, 0.5, 0.18], ["N", 0.1667, 0.8333, 0.18], ["N", 0.0, 0.0, 0.18], ["N", 0.1667, 0.3333, 0.18], ["N", 0.3333, 0.6667, 0.18], ["N", 0.3333, 0.1667, 0.18], ["N", 0.5, 0.5, 0.18], ["N", 0.6667, 0.8333, 0.18], ["N", 0.5, 0.0, 0.18], ["N", 0.6667, 0.3333, 0.18], ["N", 0.8333, 0.6667, 0.18], ["N", 0.8333, 0.1667, 0.18], ["Ga", 0.0, 0.5, 0.2218], ["Ga", 0.1667, 0.8333, 0.2218], ["Ga", 0.0, 0.0, 0.2218], ["Ga", 0.1667, 0.3333, 0.2218], ["Ga", 0.3333, 0.6667, 0.2218], ["Ga", 0.3333, 0.1667, 0.2218], ["Ga", 0.5, 0.5, 0.2218], ["Ga", 0.6667, 0.8333, 0.2218], ["Ga", 0.5, 0.0, 0.2218], ["Ga", 0.6667, 0.3333, 0.2218], ["Ga", 0.8333, 0.6667, 0.2218], ["Ga", 0.8333, 0.1667, 0.2218], ["N", 0.1667, 0.6667, 0.2355], ["N", 0.3333, 1.0, 0.2355], ["N", 0.1667, 0.1667, 0.2355], ["N", 0.3333, 0.5, 0.2355], ["N", 0.5, 0.8333, 0.2355], ["N", 0.5, 0.3333, 0.2355], ["N", 0.6667, 0.6667, 0.2355], ["N", 0.8333, 1.0, 0.2355], ["N", 0.6667, 0.1667, 0.2355], ["N", 0.8333, 0.5, 0.2355], ["N", 0.0, 0.8333, 0.2355], ["N", 1.0, 0.3333, 0.2355], ["H", 0.3333, 1.0, 0.2573], ["H", 0.1667, 0.1667, 0.2573], ["H", 0.3333, 0.5, 0.2573], ["H", 0.5, 0.8333, 0.2573], ["H", 0.6667, 0.6667, 0.2573], ["H", 0.6667, 0.1667, 0.2573], ["H", 0.8333, 0.5, 0.2573], ["H", 0.0, 0.8333, 0.2573], ["H", 1.0, 0.3333, 0.2573], ["O", 0.526, 0.3518, 0.6856], ["O", 0.5836, 0.3325, 0.8621], ["O", 0.4914, 0.0171, 0.6354], ["Sc", 0.9892, 0.8099, 0.6616], ["O", 0.3448, 0.5194, 0.8575], ["O", 0.3659, 0.1673, 0.6413], ["O", 0.4417, 0.2448, 0.7421], ["O", 0.6385, 0.1786, 0.7191], ["Si", 0.2408, 0.1866, 0.8845], ["O", 0.7449, 0.7704, 0.7746], ["O", 0.4267, 0.775, 0.8669], ["O", 0.3289, 0.7385, 0.7043], ["Sc", 0.6639, 0.9875, 0.9366], ["O", 0.7554, 0.5891, 0.8735], ["Si", 0.691, 0.3701, 0.7979], ["Si", 0.5059, 0.3259, 0.6524], ["O", 0.5046, 0.4586, 0.6366], ["O", 0.3194, 0.7051, 0.9624], ["O", 0.8274, 0.3786, 0.8138], ["O", 0.007, 0.4795, 0.9583], ["O", 0.2762, 0.9571, 0.8048], ["O", 0.6253, 0.9217, 0.8071], ["O", 0.0292, 0.6333, 0.6818], ["O", 0.2601, 0.6993, 0.7552], ["O", 0.8767, 0.8085, 0.9037], ["Si", 0.4725, 0.1993, 0.8446], ["O", 0.5374, 0.613, 0.692], ["Sc", 0.235, 0.0313, 0.9379], ["O", 0.6165, 0.6431, 0.9153], ["O", 0.3454, 0.6355, 0.6408], ["O", 0.5226, 0.5125, 0.9615], ["Sc", 0.4852, 0.9824, 0.805], ["O", 0.6554, 0.3218, 0.9637], ["O", 0.6587, 0.8052, 0.9609], ["O", 0.6964, 0.5161, 0.795], ["O", 0.024, 0.9777, 0.9518], ["O", 0.9787, 0.9648, 0.639], ["Si", 0.3703, 0.6834, 0.7353], ["Sc", 0.6822, 0.1724, 0.6638], ["O", 0.6966, 0.3126, 0.7651], ["Sc", 0.4411, 0.4186, 0.7177], ["O", 0.9806, 0.3358, 0.9166], ["O", 0.1629, 0.3568, 0.959], ["Sc", 0.3382, 0.577, 0.6796], ["O", 0.5003, 0.9829, 0.962], ["Si", 0.1113, 0.4392, 0.9379], ["O", 0.2051, 0.8891, 0.6394], ["Si", 0.3613, 0.8514, 0.9451], ["O", 0.9834, 0.1535, 0.6861], ["Sc", 0.779, 0.9608, 0.78], ["O", 0.3194, 0.9311, 0.9176], ["O", 0.218, 0.2025, 0.7769], ["Si", 0.0508, 0.9153, 0.726], ["O", 0.6647, 0.0003, 0.6829], ["Sc", 0.2844, 0.0746, 0.7708], ["O", 0.2232, 0.8704, 0.9625], ["O", 0.1996, 0.8244, 0.8546], ["Si", 0.5567, 0.1983, 0.7459], ["Sc", 0.4998, 0.7227, 0.8315], ["O", 0.1635, 0.9042, 0.7469], ["O", 0.5332, 0.8055, 0.738], ["Si", 0.2122, 0.8013, 0.821], ["O", 0.6665, 0.8182, 0.6363], ["Sc", 0.8004, 0.3124, 0.9379], ["Si", 0.7229, 0.4336, 0.8798], ["Si", 0.1148, 0.2459, 0.7926], ["O", 0.5352, 0.245, 0.8107], ["Sc", 0.8528, 0.3473, 0.7284], ["O", 0.0813, 0.6726, 0.8061], ["O", 0.6496, 0.7528, 0.8654], ["Si", 0.9008, 0.355, 0.8428], ["Sc", 0.6587, 0.6593, 0.6573], ["O", 0.4094, 0.0194, 0.6844], ["Sc", 0.3696, 0.9044, 0.8773], ["O", 0.8042, 0.9807, 0.7328], ["O", 0.8432, 0.3558, 0.6846], ["O", 0.5901, 0.5546, 0.7467], ["O", 0.1834, 0.2878, 0.8246], ["O", 0.9541, 0.2503, 0.734], ["Sc", 0.0993, 0.5515, 0.7779], ["O", 0.901, 0.7816, 0.7314], ["O", 0.1079, 0.8892, 0.696], ["Si", 0.3577, 0.0098, 0.6522], ["O", 0.4704, 0.832, 0.9204], ["O", 0.8573, 0.0204, 0.915], ["Sc", 0.5207, 0.9554, 0.7104], ["O", 0.1178, 0.2744, 0.6378], ["O", 0.3341, 0.5274, 0.7285], ["O", 0.3174, 0.1663, 0.856], ["O", 0.1576, 0.2715, 0.8777], ["O", 0.0719, 0.4307, 0.8454], ["Si", 0.9608, 0.9596, 0.9189], ["Sc", 0.1306, 0.7206, 0.7203], ["Si", 0.9835, 0.4807, 0.6689], ["O", 0.1046, 0.4384, 0.678], ["O", 0.068, 0.0704, 0.7284], ["O", 0.9909, 0.539, 0.7409], ["O", 0.6351, 0.3102, 0.6384], ["Sc", 0.4134, 0.6465, 0.8964], ["O", 0.81, 0.8131, 0.682], ["Sc", 0.516, 0.3399, 0.9395], ["O", 0.6912, 0.3961, 0.9132], ["Si", 0.1193, 0.2963, 0.6714], ["O", 0.8025, 0.141, 0.6374], ["O", 0.3545, 0.2359, 0.91], ["Si", 0.7294, 0.7071, 0.887], ["Si", 0.1942, 0.3873, 0.8504], ["O", 0.7937, 0.1533, 0.9624], ["O", 0.9641, 0.4718, 0.6355], ["O", 0.1125, 0.0401, 0.9005], ["O", 0.2342, 0.5426, 0.9166], ["Si", 0.6562, 0.6625, 0.95], ["O", 0.5115, 0.601, 0.8012], ["O", 0.9575, 0.1092, 0.792], ["Si", 0.6286, 0.6066, 0.7804], ["O", 0.8543, 0.4199, 0.8692], ["O", 0.4781, 0.0492, 0.7627], ["Sc", 0.7121, 0.7569, 0.7254], ["O", 0.2715, 0.3533, 0.6853], ["Si", 0.9498, 0.1139, 0.7218], ["Sc", 0.8171, 0.9799, 0.6592], ["O", 0.7072, 0.1451, 0.9097], ["O", 0.3526, 0.7824, 0.8147], ["O", 0.7965, 0.6653, 0.96], ["O", 0.3615, 0.1841, 0.9633], ["O", 0.1102, 0.3843, 0.7826], ["O", 0.486, 0.0612, 0.848], ["O", 0.8437, 0.1937, 0.8495], ["Sc", 0.8794, 0.1791, 0.89], ["O", 0.826, 0.6551, 0.6386]]}, "structure_after_r2scan": {"lattice_angstrom": [[9.567, 5.524, 0.0], [-9.567, 5.524, 0.0], [0.0, 0.0, 46.837]], "sites_fractional": [["Ga", 0.9988, 0.4981, 0.5981], ["Ga", 0.1727, 0.8375, 0.5994], ["Ga", 0.9986, 0.9958, 0.6004], ["Ga", 0.1618, 0.3278, 0.6006], ["Ga", 0.3357, 0.6625, 0.6027], ["Ga", 0.3338, 0.165, 0.5978], ["Ga", 0.4968, 0.4939, 0.5971], ["Ga", 0.6657, 0.8319, 0.5977], ["Ga", 0.5027, 0.0001, 0.597], ["Ga", 0.6671, 0.3317, 0.5983], ["Ga", 0.8322, 0.6623, 0.5995], ["Ga", 0.8344, 0.1666, 0.5985], ["N", 0.1702, 0.6679, 0.5874], ["N", 0.3349, 0.001, 0.5844], ["N", 0.1664, 0.1628, 0.5863], ["N", 0.3294, 0.4941, 0.5862], ["N", 0.4972, 0.8301, 0.5856], ["N", 0.4992, 0.3287, 0.5844], ["N", 0.6647, 0.6624, 0.5852], ["N", 0.8349, 0.9993, 0.5851], ["N", 0.6685, 0.1674, 0.5845], ["N", 0.8312, 0.4976, 0.5848], ["N", 0.0019, 0.83, 0.5862], ["N", 0.0006, 0.3321, 0.585], ["Ga", 0.168, 0.6673, 0.5447], ["Ga", 0.3332, 0.0001, 0.5431], ["Ga", 0.1662, 0.1662, 0.5441], ["Ga", 0.332, 0.4993, 0.5443], ["Ga", 0.499, 0.8321, 0.5439], ["Ga", 0.5, 0.3326, 0.543], ["Ga", 0.6669, 0.6662, 0.5436], ["Ga", 0.834, 0.0002, 0.5437], ["Ga", 0.6674, 0.1672, 0.5433], ["Ga", 0.8329, 0.5, 0.5435], ["Ga", 0.0003, 0.833, 0.5442], ["Ga", 0.0002, 0.3329, 0.5437], ["N", 0.0, 0.5, 0.5299], ["N", 0.1667, 0.8333, 0.5299], ["N", 0.0, 0.0, 0.5299], ["N", 0.1667, 0.3333, 0.5299], ["N", 0.3333, 0.6667, 0.5299], ["N", 0.3333, 0.1667, 0.5299], ["N", 0.5, 0.5, 0.5299], ["N", 0.6667, 0.8333, 0.5299], ["N", 0.5, 0.0, 0.5299], ["N", 0.6667, 0.3333, 0.5299], ["N", 0.8333, 0.6667, 0.5299], ["N", 0.8333, 0.1667, 0.5299], ["Ga", 0.0, 0.5, 0.4881], ["Ga", 0.1667, 0.8333, 0.4881], ["Ga", 0.0, 0.0, 0.4881], ["Ga", 0.1667, 0.3333, 0.4881], ["Ga", 0.3333, 0.6667, 0.4881], ["Ga", 0.3333, 0.1667, 0.4881], ["Ga", 0.5, 0.5, 0.4881], ["Ga", 0.6667, 0.8333, 0.4881], ["Ga", 0.5, 0.0, 0.4881], ["Ga", 0.6667, 0.3333, 0.4881], ["Ga", 0.8333, 0.6667, 0.4881], ["Ga", 0.8333, 0.1667, 0.4881], ["N", 0.1667, 0.6667, 0.4745], ["N", 0.3333, 1.0, 0.4745], ["N", 0.1667, 0.1667, 0.4745], ["N", 0.3333, 0.5, 0.4745], ["N", 0.5, 0.8333, 0.4745], ["N", 0.5, 0.3333, 0.4745], ["N", 0.6667, 0.6667, 0.4745], ["N", 0.8333, 1.0, 0.4745], ["N", 0.6667, 0.1667, 0.4745], ["N", 0.8333, 0.5, 0.4745], ["N", 0.0, 0.8333, 0.4745], ["N", 1.0, 0.3333, 0.4745], ["Ga", 0.1667, 0.6667, 0.4327], ["Ga", 0.3333, 1.0, 0.4327], ["Ga", 0.1667, 0.1667, 0.4327], ["Ga", 0.3333, 0.5, 0.4327], ["Ga", 0.5, 0.8333, 0.4327], ["Ga", 0.5, 0.3333, 0.4327], ["Ga", 0.6667, 0.6667, 0.4327], ["Ga", 0.8333, 1.0, 0.4327], ["Ga", 0.6667, 0.1667, 0.4327], ["Ga", 0.8333, 0.5, 0.4327], ["Ga", 0.0, 0.8333, 0.4327], ["Ga", 1.0, 0.3333, 0.4327], ["N", 0.0, 0.5, 0.419], ["N", 0.1667, 0.8333, 0.419], ["N", 0.0, 0.0, 0.419], ["N", 0.1667, 0.3333, 0.419], ["N", 0.3333, 0.6667, 0.419], ["N", 0.3333, 0.1667, 0.419], ["N", 0.5, 0.5, 0.419], ["N", 0.6667, 0.8333, 0.419], ["N", 0.5, 0.0, 0.419], ["N", 0.6667, 0.3333, 0.419], ["N", 0.8333, 0.6667, 0.419], ["N", 0.8333, 0.1667, 0.419], ["Ga", 0.0, 0.5, 0.3772], ["Ga", 0.1667, 0.8333, 0.3772], ["Ga", 0.0, 0.0, 0.3772], ["Ga", 0.1667, 0.3333, 0.3772], ["Ga", 0.3333, 0.6667, 0.3772], ["Ga", 0.3333, 0.1667, 0.3772], ["Ga", 0.5, 0.5, 0.3772], ["Ga", 0.6667, 0.8333, 0.3772], ["Ga", 0.5, 0.0, 0.3772], ["Ga", 0.6667, 0.3333, 0.3772], ["Ga", 0.8333, 0.6667, 0.3772], ["Ga", 0.8333, 0.1667, 0.3772], ["N", 0.1667, 0.6667, 0.3636], ["N", 0.3333, 1.0, 0.3636], ["N", 0.1667, 0.1667, 0.3636], ["N", 0.3333, 0.5, 0.3636], ["N", 0.5, 0.8333, 0.3636], ["N", 0.5, 0.3333, 0.3636], ["N", 0.6667, 0.6667, 0.3636], ["N", 0.8333, 1.0, 0.3636], ["N", 0.6667, 0.1667, 0.3636], ["N", 0.8333, 0.5, 0.3636], ["N", 0.0, 0.8333, 0.3636], ["N", 1.0, 0.3333, 0.3636], ["H", 0.3333, 1.0, 0.3418], ["H", 0.1667, 0.1667, 0.3418], ["H", 0.3333, 0.5, 0.3418], ["H", 0.5, 0.8333, 0.3418], ["H", 0.6667, 0.6667, 0.3418], ["H", 0.6667, 0.1667, 0.3418], ["H", 0.8333, 0.5, 0.3418], ["H", 0.0, 0.8333, 0.3418], ["H", 1.0, 0.3333, 0.3418], ["Ga", 0.0042, 0.502, 0.9984], ["Ga", 0.1731, 0.8362, 0.9999], ["Ga", 0.0013, 0.999, 0.9964], ["Ga", 0.1649, 0.3381, 0.9974], ["Ga", 0.3334, 0.6746, 0.9995], ["Ga", 0.3377, 0.1699, 0.0019], ["Ga", 0.4989, 0.5021, 0.0025], ["Ga", 0.666, 0.8335, 0.0015], ["Ga", 0.5019, 0.0044, 0.0014], ["Ga", 0.6654, 0.3333, 0.0023], ["Ga", 0.8319, 0.6667, 0.9989], ["Ga", 0.8311, 0.1692, 0.0002], ["N", 0.1641, 0.6674, 0.0142], ["N", 0.3358, 0.0035, 0.0152], ["N", 0.1643, 0.168, 0.0112], ["N", 0.3318, 0.5042, 0.0127], ["N", 0.5027, 0.8365, 0.0145], ["N", 0.5004, 0.3379, 0.0154], ["N", 0.6677, 0.6684, 0.0148], ["N", 0.8376, 0.0012, 0.0118], ["N", 0.6662, 0.168, 0.0155], ["N", 0.8371, 0.5034, 0.0127], ["N", 0.0016, 0.8352, 0.0114], ["N", 0.9995, 0.3343, 0.0134], ["Ga", 0.1658, 0.6664, 0.0553], ["Ga", 0.3339, 0.0002, 0.056], ["Ga", 0.1653, 0.1669, 0.0543], ["Ga", 0.3323, 0.5006, 0.0549], ["Ga", 0.5, 0.8335, 0.0557], ["Ga", 0.5002, 0.3338, 0.0563], ["Ga", 0.6672, 0.6669, 0.0559], ["Ga", 0.8348, 0.0006, 0.0547], ["Ga", 0.6664, 0.1664, 0.0562], ["Ga", 0.835, 0.5011, 0.0548], ["Ga", 0.0004, 0.8339, 0.0543], ["Ga", 0.0002, 0.334, 0.0549], ["N", 0.0, 0.5, 0.0691], ["N", 0.1667, 0.8333, 0.0691], ["N", 0.0, 0.0, 0.0691], ["N", 0.1667, 0.3333, 0.0691], ["N", 0.3333, 0.6667, 0.0691], ["N", 0.3333, 0.1667, 0.0691], ["N", 0.5, 0.5, 0.0691], ["N", 0.6667, 0.8333, 0.0691], ["N", 0.5, 0.0, 0.0691], ["N", 0.6667, 0.3333, 0.0691], ["N", 0.8333, 0.6667, 0.0691], ["N", 0.8333, 0.1667, 0.0691], ["Ga", 0.0, 0.5, 0.1109], ["Ga", 0.1667, 0.8333, 0.1109], ["Ga", 0.0, 0.0, 0.1109], ["Ga", 0.1667, 0.3333, 0.1109], ["Ga", 0.3333, 0.6667, 0.1109], ["Ga", 0.3333, 0.1667, 0.1109], ["Ga", 0.5, 0.5, 0.1109], ["Ga", 0.6667, 0.8333, 0.1109], ["Ga", 0.5, 0.0, 0.1109], ["Ga", 0.6667, 0.3333, 0.1109], ["Ga", 0.8333, 0.6667, 0.1109], ["Ga", 0.8333, 0.1667, 0.1109], ["N", 0.1667, 0.6667, 0.1246], ["N", 0.3333, 1.0, 0.1246], ["N", 0.1667, 0.1667, 0.1246], ["N", 0.3333, 0.5, 0.1246], ["N", 0.5, 0.8333, 0.1246], ["N", 0.5, 0.3333, 0.1246], ["N", 0.6667, 0.6667, 0.1246], ["N", 0.8333, 1.0, 0.1246], ["N", 0.6667, 0.1667, 0.1246], ["N", 0.8333, 0.5, 0.1246], ["N", 0.0, 0.8333, 0.1246], ["N", 1.0, 0.3333, 0.1246], ["Ga", 0.1667, 0.6667, 0.1664], ["Ga", 0.3333, 1.0, 0.1664], ["Ga", 0.1667, 0.1667, 0.1664], ["Ga", 0.3333, 0.5, 0.1664], ["Ga", 0.5, 0.8333, 0.1664], ["Ga", 0.5, 0.3333, 0.1664], ["Ga", 0.6667, 0.6667, 0.1664], ["Ga", 0.8333, 1.0, 0.1664], ["Ga", 0.6667, 0.1667, 0.1664], ["Ga", 0.8333, 0.5, 0.1664], ["Ga", 0.0, 0.8333, 0.1664], ["Ga", 1.0, 0.3333, 0.1664], ["N", 0.0, 0.5, 0.18], ["N", 0.1667, 0.8333, 0.18], ["N", 0.0, 0.0, 0.18], ["N", 0.1667, 0.3333, 0.18], ["N", 0.3333, 0.6667, 0.18], ["N", 0.3333, 0.1667, 0.18], ["N", 0.5, 0.5, 0.18], ["N", 0.6667, 0.8333, 0.18], ["N", 0.5, 0.0, 0.18], ["N", 0.6667, 0.3333, 0.18], ["N", 0.8333, 0.6667, 0.18], ["N", 0.8333, 0.1667, 0.18], ["Ga", 0.0, 0.5, 0.2218], ["Ga", 0.1667, 0.8333, 0.2218], ["Ga", 0.0, 0.0, 0.2218], ["Ga", 0.1667, 0.3333, 0.2218], ["Ga", 0.3333, 0.6667, 0.2218], ["Ga", 0.3333, 0.1667, 0.2218], ["Ga", 0.5, 0.5, 0.2218], ["Ga", 0.6667, 0.8333, 0.2218], ["Ga", 0.5, 0.0, 0.2218], ["Ga", 0.6667, 0.3333, 0.2218], ["Ga", 0.8333, 0.6667, 0.2218], ["Ga", 0.8333, 0.1667, 0.2218], ["N", 0.1667, 0.6667, 0.2355], ["N", 0.3333, 1.0, 0.2355], ["N", 0.1667, 0.1667, 0.2355], ["N", 0.3333, 0.5, 0.2355], ["N", 0.5, 0.8333, 0.2355], ["N", 0.5, 0.3333, 0.2355], ["N", 0.6667, 0.6667, 0.2355], ["N", 0.8333, 1.0, 0.2355], ["N", 0.6667, 0.1667, 0.2355], ["N", 0.8333, 0.5, 0.2355], ["N", 0.0, 0.8333, 0.2355], ["N", 1.0, 0.3333, 0.2355], ["H", 0.3333, 1.0, 0.2573], ["H", 0.1667, 0.1667, 0.2573], ["H", 0.3333, 0.5, 0.2573], ["H", 0.5, 0.8333, 0.2573], ["H", 0.6667, 0.6667, 0.2573], ["H", 0.6667, 0.1667, 0.2573], ["H", 0.8333, 0.5, 0.2573], ["H", 0.0, 0.8333, 0.2573], ["H", 1.0, 0.3333, 0.2573], ["O", 0.5284, 0.3604, 0.6856], ["O", 0.5815, 0.3382, 0.863], ["O", 0.4916, 0.022, 0.6357], ["Sc", 0.988, 0.8147, 0.6616], ["O", 0.341, 0.5296, 0.8566], ["O", 0.3675, 0.1727, 0.6414], ["O", 0.4395, 0.2539, 0.7422], ["O", 0.6379, 0.1867, 0.7202], ["Si", 0.2377, 0.1965, 0.8846], ["O", 0.7384, 0.7793, 0.7747], ["O", 0.4165, 0.7851, 0.8666], ["O", 0.3296, 0.7465, 0.7038], ["Sc", 0.664, 0.9961, 0.9364], ["O", 0.7506, 0.5974, 0.8729], ["Si", 0.6869, 0.3822, 0.7984], ["Si", 0.5072, 0.3316, 0.6525], ["O", 0.5051, 0.4631, 0.6366], ["O", 0.3177, 0.7127, 0.9628], ["O", 0.8222, 0.3908, 0.8145], ["O", 0.008, 0.4855, 0.9585], ["O", 0.2689, 0.9671, 0.8042], ["O", 0.6135, 0.9253, 0.807], ["O", 0.0315, 0.6401, 0.6812], ["O", 0.2603, 0.7106, 0.7547], ["O", 0.872, 0.8172, 0.9034], ["Si", 0.4693, 0.2095, 0.8447], ["O", 0.5357, 0.619, 0.692], ["Sc", 0.2321, 0.0369, 0.9376], ["O", 0.6152, 0.6445, 0.916], ["O", 0.3461, 0.6393, 0.6406], ["O", 0.5238, 0.5172, 0.9621], ["Sc", 0.4759, 0.9887, 0.8051], ["O", 0.654, 0.3273, 0.9638], ["O", 0.6596, 0.8101, 0.9611], ["O", 0.691, 0.5276, 0.7957], ["O", 0.0222, 0.984, 0.9513], ["O", 0.9773, 0.9687, 0.639], ["Si", 0.3696, 0.6922, 0.735], ["Sc", 0.6875, 0.1814, 0.6632], ["O", 0.6934, 0.3248, 0.7657], ["Sc", 0.4394, 0.4265, 0.7177], ["O", 0.9809, 0.3439, 0.9166], ["O", 0.162, 0.3616, 0.9589], ["Sc", 0.3369, 0.5835, 0.6797], ["O", 0.4996, 0.9898, 0.9621], ["Si", 0.1122, 0.446, 0.9378], ["O", 0.2056, 0.8944, 0.6394], ["Si", 0.3614, 0.8581, 0.945], ["O", 0.9834, 0.1597, 0.6864], ["Sc", 0.7708, 0.9687, 0.7802], ["O", 0.3199, 0.9383, 0.9175], ["O", 0.212, 0.2137, 0.7768], ["Si", 0.0478, 0.9213, 0.7264], ["O", 0.6664, 0.0106, 0.6829], ["Sc", 0.2795, 0.0864, 0.7704], ["O", 0.2209, 0.8765, 0.9623], ["O", 0.1854, 0.8331, 0.8535], ["Si", 0.5551, 0.2084, 0.7466], ["Sc", 0.4864, 0.7289, 0.8311], ["O", 0.1631, 0.9129, 0.7468], ["O", 0.5327, 0.8145, 0.7376], ["Si", 0.1998, 0.8106, 0.8201], ["O", 0.6671, 0.8225, 0.6365], ["Sc", 0.8016, 0.322, 0.938], ["Si", 0.7212, 0.4433, 0.8802], ["Si", 0.1079, 0.2559, 0.7926], ["O", 0.5314, 0.2576, 0.8111], ["Sc", 0.8522, 0.3565, 0.7287], ["O", 0.0692, 0.6836, 0.8047], ["O", 0.6341, 0.7551, 0.8675], ["Si", 0.8982, 0.367, 0.8429], ["Sc", 0.6582, 0.6631, 0.6577], ["O", 0.4065, 0.025, 0.6848], ["Sc", 0.3544, 0.9109, 0.8761], ["O", 0.8022, 0.989, 0.7328], ["O", 0.844, 0.3632, 0.6848], ["O", 0.5871, 0.5635, 0.7469], ["O", 0.1725, 0.2932, 0.8249], ["O", 0.9541, 0.2596, 0.7338], ["Sc", 0.0991, 0.5651, 0.7778], ["O", 0.8985, 0.7881, 0.7321], ["O", 0.1034, 0.8938, 0.6962], ["Si", 0.358, 0.0151, 0.6524], ["O", 0.4723, 0.8379, 0.9212], ["O", 0.8572, 0.0314, 0.9149], ["Sc", 0.5214, 0.9645, 0.7104], ["O", 0.119, 0.2791, 0.638], ["O", 0.3323, 0.5359, 0.7283], ["O", 0.3146, 0.1773, 0.8561], ["O", 0.1564, 0.2833, 0.878], ["O", 0.0692, 0.443, 0.8457], ["Si", 0.9587, 0.9683, 0.9185], ["Sc", 0.1311, 0.7291, 0.7198], ["Si", 0.9843, 0.4864, 0.6689], ["O", 0.1049, 0.4439, 0.6779], ["O", 0.0657, 0.0765, 0.7287], ["O", 0.9925, 0.5484, 0.7402], ["O", 0.6361, 0.3154, 0.6384], ["Sc", 0.4155, 0.6603, 0.8958], ["O", 0.8093, 0.8179, 0.6822], ["Sc", 0.5145, 0.3454, 0.9395], ["O", 0.6917, 0.408, 0.9136], ["Si", 0.1196, 0.3013, 0.6716], ["O", 0.8049, 0.1455, 0.6372], ["O", 0.3514, 0.2437, 0.91], ["Si", 0.7232, 0.7127, 0.8875], ["Si", 0.1898, 0.3969, 0.8504], ["O", 0.7943, 0.1607, 0.9624], ["O", 0.9626, 0.4738, 0.6355], ["O", 0.1096, 0.0486, 0.9], ["O", 0.2362, 0.5502, 0.9168], ["Si", 0.657, 0.6672, 0.9503], ["O", 0.5029, 0.609, 0.8008], ["O", 0.95, 0.1207, 0.7911], ["Si", 0.6224, 0.6156, 0.7806], ["O", 0.853, 0.4297, 0.8699], ["O", 0.4759, 0.0605, 0.7635], ["Sc", 0.7106, 0.7651, 0.7258], ["O", 0.2714, 0.3589, 0.6857], ["Si", 0.9488, 0.122, 0.7221], ["Sc", 0.8168, 0.9845, 0.6596], ["O", 0.7065, 0.1555, 0.9101], ["O", 0.3385, 0.7877, 0.8144], ["O", 0.7978, 0.6707, 0.9602], ["O", 0.3597, 0.1885, 0.9632], ["O", 0.1056, 0.3958, 0.7829], ["O", 0.4775, 0.0682, 0.8475], ["O", 0.8407, 0.2051, 0.849], ["Sc", 0.8767, 0.1891, 0.8896], ["O", 0.8255, 0.659, 0.6387]]}, "definitions": "The barrier for holes is the channel's valence edge less the insulator's, and that for electrons is the insulator's conduction edge less the channel's. By our own rule, the glass's valence edge passes over one filled level for every 20 anions, which in oxides usually puts it 0.2 to 0.7 eV under the highest, and with nitrogen can put it further. Its conduction edge passes over up to as many empty levels that are spread over fewer than ten atoms.", "run_times": ["r²SCAN and HSE06 on the channel's crystal (4 atoms): 11 s on 16 vCPUs (Intel Xeon).", "melt, quench and vibrations of the glass with PET-MAD, 6 runs (110 atoms): 1,724 to 2,504 s each on 4 vCPUs (AMD EPYC).", "r²SCAN relaxation of the glass in the DFT code, 6 runs (110 atoms): 144 to 370 s each on 16 vCPUs (AMD EPYC, Intel Xeon).", "levels of the glass in the DFT code, once with HSE06 and twice with dielectric-dependent PBE0, 6 runs (110 atoms): 204 to 1,012 s each on 16 vCPUs (AMD EPYC).", "melt and quench of the insulator on the channel with PET-MAD, 10 runs (298 atoms): 1,475 to 3,353 s each on 16 vCPUs (AMD EPYC).", "r²SCAN relaxation of the stack in the DFT code, 10 runs (388 atoms): 315 to 712 s each on 16 vCPUs (AMD EPYC, Intel Xeon)."]}